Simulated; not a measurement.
{"formula": "SnGe3Se4", "space_group": "Pm", "property": "refractive index and optical absorption", "method": {"name": "r²SCAN+rVV10 by independent particles, moved to HSE06's gap, without excitons, local fields, phonons or spin–orbit coupling", "program": "dft", "known_error": "In our tests on 54 crystals with direct gaps over 1.2 eV, it missed the refractive index measured below the gap by 3% on average, while Abbe numbers were about a quarter too high, and absorption near the edge was often only half the measured."}, "notes": ["Local fields would lower the index and the absorption most for light polarised perpendicular to its layers. In our tests on four layered semiconductors, that index less the one within the layers was 0.2 to 0.6 too high, so a large birefringence may be half the real one, and a small one many times too small or of the wrong sign.", "The onsets share the error of HSE06's gap. In our tests on 150 semiconductors to which it gave 1 to 4 eV, HSE06 missed the measured gap by 0.3 eV on average, and was up to about 1 eV too narrow in ionic ones."], "caution": "Some of these results are doubtful; see the notes after them.", "structure": {"cell": {"a": 4.566, "b": 3.876, "c": 11.079, "beta": 90.21}, "sites": [["Sn", "1a", 0, 0, 0], ["Ge", "1a", 0.2715, 0, 0.5082], ["Ge", "1b", 0.5188, 0.5, 0.265], ["Ge", "1b", 0.7759, 0.5, 0.757], ["Se", "1a", 0.4085, 0, 0.7345], ["Se", "1a", 0.8878, 0, 0.2455], ["Se", "1b", 0.4122, 0.5, 0.0387], ["Se", "1b", 0.9045, 0.5, 0.5341]], "relaxed_in": "r²SCAN+rVV10", "starting_structure": "a calculated one from the Open Quantum Materials Database"}, "values": {"refractive_index_at_long_wavelengths": 3.62, "electronic_permittivity": 13.1, "refractive_index_at_589_nm": 4.88, "refractive_index_at_589_nm_by_polarisation": {"at 9° from a": 4.58, "along b": 4.98, "nearly perpendicular to the ab plane": 5.07}, "birefringence_at_long_wavelengths": 0.141, "birefringence_at_589_nm": 0.49, "abbe_number": null, "onset_of_direct_absorption_at_1_per_μm_eV": 1.57, "onset_above_band_gap_eV": 0.38, "onset_of_direct_absorption_at_10_per_μm_eV": 2.08, "direct_absorption_at_589_nm_per_μm": 12, "efficiency_of_an_ideal_solar_cell_0.5_μm_thick_by_direct_absorption_percent": 22.5}, "ground_state": {"method": "r²SCAN+rVV10", "program": "dft", "energy_above_hull_meV_per_atom": 30, "magnetic_order": "none"}, "notes_on_the_results": {"notes": ["Every transition is moved up by 0.31 eV, which makes the least direct gap 1.41 eV, as in HSE06. The band gap in HSE06 is 1.19 eV, and without phonons nothing is absorbed between the two.", "The transition across r²SCAN+rVV10's least direct gap, at Γ, is weak: its Kane energy 2|p|²/m is 0.25 eV, as a mean over polarisations. The first transition at that point whose mean Kane energy is 1 eV or more lies 0.82 eV higher.", "Some polarisation reaches 1 per μm at 1.47 eV, and at 1.82 eV all of them do, a spread of 0.36 eV. The first polarisation lies at 28° from c and the last along b, 90° apart.", "Up to 8 eV, the mean ε₂, smoothed by 0.1 eV, has a peak of 20 at 4.2 eV.", "Light of 589 nm lies above the direct gap, so the index there is the real part of a complex one, which we haven't tested and which can change fast with the wavelength. The mean index rises by 0.2537 from 656 to 486 nm, for an Abbe number of 15.3, which doesn't count, since the crystal absorbs at or near those wavelengths.", "Sunlight (AM1.5G) offers 40.5 mA/cm² above the band gap of 1.19 eV, of which a film 500 nm thick on a mirror, with no reflection at its front, absorbs 27.6 by direct transitions. With only the radiative loss of a perfect absorber with that gap, a film's efficiency would be 22.5%.", "Spin–orbit coupling, which is left out, narrows the band gap by 0.05 eV, but hardly changes the least direct one.", "The remaining notes are on the crystal's structure and ground state.", "At its size, the gap in r²SCAN+rVV10 is typically 20 to 40% too narrow, by our tests, and can be under half the real one."]}, "run_times": {"this_property": ["HSE06 single point with band energies (8 atoms, 72 k-points, bands at 9 k-points): 32 s on 16 vCPUs (AMD EPYC).", "r²SCAN+rVV10 single point with independent-particle optics (8 atoms, 80 k-points, 40-point k-mesh for the optics, 97 bands, k·p interpolation between the k-points): 48 s on 4 vCPUs (AMD EPYC).", "r²SCAN+rVV10 single point with independent-particle optics (8 atoms, 80 k-points, 1 k-point for the optics, 13 empty bands): 41 s on 4 vCPUs (AMD EPYC).", "Together these used 14 vCPU-minutes."]}}